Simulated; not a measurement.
{"formula": "TiMnB", "space_group": "P-62m", "property": "magnetic ground state among collinear orders", "method": {"name": "r²SCAN", "program": "dft", "known_error": "On metals of V to Ni other than oxides and halides in our tests, it told rightly whether a magnet has a net moment or is an antiferromagnet in 82 of 96, made strong magnets' net moments 14% too large on average, and gave moments to 13 of 22 that have no magnetic order. Its competing phases and elements may have used any of our builds. Put on one zero, their energies agreed within 0.13 meV per atom in nine of ten, but about one magnetic run in fifty ended in another state."}, "notes": ["The moments are spins alone, and a site's is that within a sphere whose radius is about 0.4 of its atom's shortest bond.", "A label such as B1 counts that element's sites, in the structure's order.", "The polarisation is averaged over about 0.1 eV.", "Moments that are too large can reverse the polarisation's sign, as they do in iron.", "In our tests r²SCAN made most magnetic metals' net moments too large, a few by over half. A weak moment can be several times too large, and even a large one may not be real."], "caution": "Some of these results are doubtful; see the notes after them.", "structure": {"cell": {"a": 5.968, "c": 3.161}, "sites": [["Ti", "3f", 0.4108, 0, 0], ["Mn", "3g", 0.7551, 0, 0.5], ["B", "1a", 0, 0, 0], ["B", "2d", "1/3", "2/3", 0.5]], "relaxed_in": "r²SCAN", "starting_structure": "a calculated one from the Open Quantum Materials Database"}, "values": {"magnetic_order": "ferromagnetic", "kind_of_order_is_decided_in_this_method": true, "net_moment_μB_per_formula_unit": 1.63, "magnetisation_T": 0.59, "site_moments_μB": {"Ti": -0.36, "Mn": 2.07, "B1": -0.15}, "spin_polarisation_at_fermi_level_percent": 9, "list_of_orders": [{"order": "parallel spins", "energy_meV_per_magnetic_atom": 0}, {"order": "spins opposed in none of the Mn–Mn pairs at 2.53 Å, none at 3.17 Å and 2/3 at 3.98 Å", "energy_meV_per_magnetic_atom": 88}, {"order": "spins opposed in none of the Mn–Mn pairs at 2.53 Å, half at 3.17 Å and none at 3.98 Å", "energy_meV_per_magnetic_atom": 119}, {"order": "spins opposed in none of the Mn–Mn pairs at 2.53 Å, all at 3.17 Å and 2/3 at 3.98 Å", "energy_meV_per_magnetic_atom": 130}]}, "ground_state": {"method": "r²SCAN", "program": "dft", "energy_above_hull_meV_per_atom": 45}, "notes_on_the_results": {"notes": ["By their coarse meshes of k-points, the list's energies can be several meV off.", "The opposed moments on Ti are too small to count in the order's name, and over 0.5 μB they would make it ferrimagnetic.", "This is the lowest state found from 17 collinear starts. The list's distances and energies, per Mn, are from rougher runs with fewer k-points, on the structure relaxed from parallel spins. With the two compared states relaxed and with the full k-points, the best other state lies 84 meV per Mn higher. The list leaves out further states, from +168 up."]}}